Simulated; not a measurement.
{"material": "amorphous SiO₂/largely crystalline HfO₂ with an oxide layer of 50% Dy and 50% Nb", "family": "dipole layers between amorphous silica and largely crystalline hafnia", "design": {"dopant": "Dy", "codopant": "Nb", "share": 50}, "added_cations_1e14_per_cm2": {"Dy": 3.63, "Nb": 3.63}, "method": "Learned potentials made this structure. NEP89 quenched the two films, and PET-MAD relaxed them, and then, with every mass set to 25 u, melted the middle of the stack at 5000 K, held it at 3200 K for 4.5 ps, cooled it to 1400 K in 9 ps and then to 100 K, and relaxed it. r²SCAN in our DFT code at 500 eV (PAW, Γ point, dipole correction) then relaxed it for up to 12 steps, towards 0.12 eV/Å. Atoms tagged 0 stayed where the potentials put them, and those tagged 2 moved as one body. The undoped stacks' and crystalline oxides' values were calculated beforehand in our DFT code, with the same PAW files. A threshold shift is the vacuum step of a blank, which is the same stack with a layer of HfO₂, less this stack's. The learned potential is poor for open 4f shells, so it melted Y in place of Dy, and only the DFT relaxation tells the two apart. There Dy is trivalent, with its 4f electrons held in the core, so their levels are left out of the gap.", "check_against_measurements": "This method missed its check: for six elements, differences between mean shifts were 0.32 V off, where 0.25 was allowed and predicting no change gives 0.44. That supports a large change's direction, and not its size. The other quantities are unchecked. Measured with Dy alone, in other stacks: about −0.25 V from a 1 nm cap, of which an unknown share reached the interface (Van Elshocht et al., Journal of Vacuum Science and Technology B 27, 209, 2009). No measured shift was compared for Nb.", "limits": "There is no silicon channel, gate metal or fixed charge, and the layer was put at the interface by hand. The potentials have no explicit long-range electrostatics. PET-MAD's energies favour large dipoles more than r²SCAN's do, so it probably exaggerates differences between layers. The slab's free faces can set its gap. The melt's height is fixed by an assumed volume for each oxide, which the added thickness mostly repeats.", "note": "This is one small glass. Its step scatters from glass to glass by 0.6 to 1.2 V, depending on the layer, so only the mean of many is a prediction. A state's shares are as our DFT code divides it among the atoms, and another division would give other shares.", "caution": "Some of these results are doubtful; see the notes after them.", "zero_of_the_shifts": "The blank only adds HfO₂ to HfO₂, which should shift nothing, yet its vacuum step lies 0.26 ± 0.05 V from that of the stack with no layer, for an unknown cause. So the zero of these shifts is unsure by about that much, and those from the blank were mostly more negative than the measured ones.", "threshold_shift_of_all_cells_V": {"mean": -0.308, "standard_error": 0.074, "cells": 126, "mean_from_the_stack_with_no_layer": -0.041}, "r2SCAN": {"vacuum_step_hafnia_less_silica_eV": -2.336, "slab_gap_eV": 2.905, "highest_filled_state_shares": {"O": 0.96, "Si": 0.03, "Hf": 0.0, "Nb": 0.0, "Dy": 0.01}, "lowest_empty_state_shares": {"O": 0.3, "Si": 0.0, "Hf": 0.05, "Nb": 0.65, "Dy": 0.0}, "threshold_shift_V": 0.43, "largest_force_left_eV_per_angstrom": 0.22, "dopants": {"Dy": {"effective_coordination_number": 5.61, "oxygen_bond_angstrom": 2.274, "share_of_its_oxygens_on_Si": 0.52, "share_of_its_oxygens_on_Hf": 0.52}, "Nb": {"effective_coordination_number": 4.85, "oxygen_bond_angstrom": 1.937, "share_of_its_oxygens_on_Si": 0.1, "share_of_its_oxygens_on_Hf": 0.75}}, "Si_O_Si_bridges": 42, "oxygens_on_one_Si": 12, "O_O_bonds": 0}, "structure_from_the_learned_potentials": {"cell_angstrom": [10.5, 10.5, 29.0], "elements": "O O O O O Si O Si O O O O Si O Si O Si O Si O O O O Si O Si Si Si O Si O O O Si O Si Si O Si Si O O Si O O Si O Si O O O O O O O Si Si O O O O Si O O O O O O Si O O Si O Hf O O O O Hf Hf O O Hf O O Hf O O Hf O Hf O O O O O Hf O Hf O O O O O O O Hf O O O Hf Hf Hf O O Hf O Hf Hf O O O Hf Hf Hf O O O O O O Hf Hf Hf O O Hf O O O O O O Hf Nb O Dy O O O O Dy O Nb O O Dy O O O O Nb O O Dy Nb O O", "tags": "000101110101011001100000000101101110000000101101110011000101111110111101122221211211221121212222121122221221211221121212221111222112111211111212111111111111111111111111", "positions_angstrom": [[1.98, 3.914, 7.787], [7.871, 2.614, 7.905], [5.545, 5.747, 6.409], [3.424, 7.478, 11.908], [4.013, 0.08, 5.829], [1.085, 1.571, 11.97], [3.835, 5.219, 10.638], [0.638, 4.706, 11.475], [9.98, 6.447, 5.027], [7.945, 2.852, 12.179], [4.756, 4.007, 8.177], [7.397, 9.658, 9.352], [0.583, 4.335, 8.516], [8.249, 10.06, 11.836], [4.078, 8.821, 11.257], [0.914, 9.46, 8.766], [7.845, 2.907, 6.29], [0.84, 3.132, 11.703], [2.101, 10.408, 9.379], [8.814, 4.104, 5.769], [8.344, 1.584, 5.454], [6.611, 7.559, 8.086], [1.002, 4.284, 5.373], [5.262, 9.753, 6.445], [1.362, 9.98, 6.253], [8.335, 0.04, 5.977], [10.143, 5.045, 5.868], [9.007, 0.084, 13.154], [5.351, 8.254, 5.821], [7.378, 2.533, 13.659], [10.312, 0.954, 12.699], [2.798, 0.661, 8.08], [7.205, 5.276, 12.443], [7.595, 0.268, 10.525], [2.289, 1.479, 13.159], [9.176, 7.733, 5.666], [5.084, 4.227, 6.607], [10.095, 8.07, 6.962], [2.203, 3.553, 6.199], [0.196, 9.522, 7.318], [6.27, 3.27, 6.039], [4.989, 9.603, 8.032], [2.142, 1.196, 14.799], [9.394, 0.018, 7.232], [8.712, 1.341, 10.012], [4.522, 3.902, 9.836], [2.123, 1.965, 5.894], [3.366, 5.885, 12.036], [6.203, 0.937, 10.857], [3.73, 2.63, 10.373], [6.756, 10.362, 6.316], [8.835, 9.25, 5.048], [5.759, 2.662, 13.619], [5.387, 8.35, 10.392], [10.26, 2.956, 8.689], [2.582, 0.539, 6.481], [6.294, 7.138, 6.539], [3.104, 9.406, 10.103], [7.734, 7.048, 5.858], [3.884, 5.488, 13.551], [8.424, 4.085, 10.052], [7.38, 4.125, 11.307], [5.97, 3.869, 10.584], [9.785, 5.26, 12.093], [1.529, 0.849, 10.599], [10.331, 5.324, 7.47], [1.772, 5.491, 12.401], [0.849, 5.074, 9.924], [8.77, 2.722, 9.217], [1.553, 10.237, 15.196], [3.7, 4.014, 5.791], [6.072, 8.803, 8.998], [7.407, 5.307, 19.251], [1.821, 7.334, 22.445], [5.318, 0.651, 23.973], [0.07, 0.964, 22.146], [5.318, 3.458, 23.911], [1.776, 2.188, 20.306], [8.822, 2.084, 22.44], [1.797, 0.76, 18.625], [9.22, 1.849, 16.411], [1.818, 0.651, 23.968], [0.223, 8.824, 19.779], [8.865, 7.769, 20.129], [5.322, 8.711, 23.919], [5.322, 7.335, 22.45], [3.027, 9.756, 17.913], [1.805, 7.514, 20.23], [3.572, 10.0, 23.544], [2.188, 4.612, 19.496], [0.072, 10.002, 23.542], [5.364, 2.27, 20.408], [3.57, 0.966, 22.153], [8.821, 5.899, 23.97], [5.316, 5.898, 23.973], [7.075, 8.743, 21.968], [8.897, 5.449, 13.822], [0.07, 6.218, 22.151], [7.853, 0.609, 17.206], [5.31, 7.439, 20.304], [1.819, 5.898, 23.966], [3.57, 6.218, 22.15], [1.817, 3.458, 23.906], [7.07, 6.219, 22.158], [6.059, 0.565, 16.34], [3.564, 3.488, 21.956], [0.068, 4.747, 23.535], [4.848, 3.591, 16.061], [0.07, 8.738, 21.965], [3.616, 7.109, 18.323], [1.753, 6.224, 18.411], [3.567, 4.748, 23.537], [5.319, 2.084, 22.444], [10.438, 5.587, 19.574], [10.397, 4.348, 14.824], [7.072, 10.001, 23.549], [0.116, 10.251, 18.352], [1.819, 2.083, 22.437], [6.883, 9.027, 19.879], [1.824, 8.709, 23.914], [8.819, 3.46, 23.909], [0.066, 3.489, 21.952], [3.598, 3.241, 19.88], [5.483, 6.258, 18.552], [1.558, 5.823, 14.778], [8.794, 6.575, 16.79], [7.069, 3.492, 21.958], [7.071, 0.969, 22.159], [8.822, 8.71, 23.922], [9.463, 4.238, 17.866], [3.658, 1.06, 15.466], [7.069, 4.749, 23.542], [6.946, 3.31, 19.704], [3.576, 8.799, 19.747], [5.047, 4.447, 19.196], [8.825, 0.652, 23.97], [0.128, 3.558, 19.706], [7.898, 10.471, 19.064], [0.779, 2.515, 18.081], [2.125, 7.542, 15.565], [8.836, 2.665, 20.198], [3.579, 8.742, 21.963], [5.528, 8.53, 15.593], [8.822, 7.337, 22.45], [4.922, 1.992, 16.82], [5.172, 9.953, 19.735], [4.593, 1.506, 12.02], [1.919, 10.033, 20.207], [8.236, 9.246, 16.451], [5.903, 6.076, 16.607], [0.224, 7.606, 18.11], [3.501, 9.217, 15.835], [1.399, 2.391, 15.546], [10.378, 3.272, 16.445], [8.006, 1.089, 14.036], [1.502, 5.156, 16.703], [10.467, 8.654, 15.718], [4.258, 9.888, 12.428], [7.803, 3.806, 14.639], [7.428, 6.72, 14.548], [6.959, 7.739, 18.262], [8.93, 6.284, 18.57], [3.591, 1.985, 18.238], [9.469, 9.398, 14.077], [5.764, 4.936, 14.517], [7.048, 7.71, 16.104], [6.647, 2.358, 17.956], [10.387, 6.8, 14.435]]}, "structure_after_r2SCAN": {"cell_angstrom": [10.5, 10.5, 29.0], "elements": "O O O O O Si O Si O O O O Si O Si O Si O Si O O O O Si O Si Si Si O Si O O O Si O Si Si O Si Si O O Si O O Si O Si O O O O O O O Si Si O O O O Si O O O O O O Si O O Si O Hf O O O O Hf Hf O O Hf O O Hf O O Hf O Hf O O O O O Hf O Hf O O O O O O O Hf O O O Hf Hf Hf O O Hf O Hf Hf O O O Hf Hf Hf O O O O O O Hf Hf Hf O O Hf O O O O O O Hf Nb O Dy O O O O Dy O Nb O O Dy O O O O Nb O O Dy Nb O O", "tags": "000101110101011001100000000101101110000000101101110011000101111110111101122221211211221121212222121122221221211221121212221111222112111211111212111111111111111111111111", "positions_angstrom": [[1.98, 3.914, 7.787], [7.871, 2.614, 7.905], [5.545, 5.747, 6.409], [3.314, 7.505, 11.7], [4.013, 0.08, 5.829], [1.013, 1.693, 11.741], [3.915, 5.216, 10.519], [0.596, 4.821, 11.364], [9.98, 6.447, 5.027], [8.015, 2.824, 12.082], [4.756, 4.007, 8.177], [7.414, 9.631, 9.313], [0.583, 4.335, 8.516], [8.329, 10.018, 11.764], [4.071, 8.873, 11.284], [0.914, 9.46, 8.766], [7.845, 2.907, 6.29], [0.755, 3.254, 11.585], [2.051, 10.483, 9.357], [8.814, 4.104, 5.769], [8.344, 1.584, 5.454], [6.611, 7.559, 8.086], [1.002, 4.284, 5.373], [5.262, 9.753, 6.445], [1.362, 9.98, 6.253], [8.335, 0.04, 5.977], [10.143, 5.045, 5.868], [9.126, 0.097, 13.03], [5.351, 8.254, 5.821], [7.52, 2.536, 13.581], [10.295, 1.119, 12.579], [2.798, 0.661, 8.08], [7.161, 5.216, 12.327], [7.613, 0.222, 10.492], [2.315, 1.455, 12.768], [9.176, 7.733, 5.666], [5.084, 4.227, 6.607], [10.095, 8.07, 6.962], [2.203, 3.553, 6.199], [0.196, 9.522, 7.318], [6.27, 3.27, 6.039], [4.989, 9.603, 8.032], [2.291, 1.3, 14.42], [9.394, 0.018, 7.232], [8.664, 1.35, 9.989], [4.521, 3.828, 9.8], [2.123, 1.965, 5.894], [3.378, 5.916, 11.854], [6.184, 0.778, 10.901], [3.692, 2.6, 10.392], [6.756, 10.362, 6.316], [8.835, 9.25, 5.048], [5.893, 2.62, 13.595], [5.344, 8.412, 10.383], [10.26, 2.956, 8.689], [2.582, 0.539, 6.481], [6.294, 7.138, 6.539], [3.116, 9.764, 10.329], [7.734, 7.048, 5.858], [3.912, 5.558, 13.363], [8.395, 4.107, 9.975], [7.371, 4.067, 11.226], [5.951, 3.664, 10.582], [9.756, 5.44, 11.925], [1.268, 1.012, 10.33], [10.331, 5.324, 7.47], [1.803, 5.516, 12.241], [0.884, 5.182, 9.839], [8.77, 2.723, 9.194], [1.733, 10.414, 15.012], [3.7, 4.014, 5.791], [6.071, 8.806, 8.982], [7.666, 5.156, 18.835], [2.097, 7.21, 21.905], [5.595, 0.527, 23.433], [0.347, 0.84, 21.606], [5.594, 3.334, 23.371], [2.05, 2.012, 19.767], [9.098, 1.96, 21.9], [2.052, 0.572, 17.982], [9.535, 1.722, 15.942], [2.095, 0.527, 23.428], [0.459, 8.683, 19.244], [9.148, 7.643, 19.665], [5.598, 8.587, 23.379], [5.598, 7.211, 21.909], [3.31, 9.618, 17.308], [2.038, 7.408, 19.718], [3.848, 9.876, 23.004], [2.448, 4.435, 19.036], [0.349, 9.878, 23.002], [5.647, 2.096, 19.862], [3.846, 0.842, 21.613], [9.097, 5.775, 23.43], [5.592, 5.774, 23.432], [7.351, 8.619, 21.428], [9.016, 5.55, 13.715], [0.347, 6.094, 21.61], [8.005, 0.574, 16.612], [5.598, 7.355, 19.798], [2.095, 5.774, 23.426], [3.846, 6.094, 21.61], [2.093, 3.334, 23.365], [7.346, 6.095, 21.617], [6.186, 0.49, 15.817], [3.84, 3.364, 21.415], [0.344, 4.623, 22.995], [4.848, 3.71, 15.768], [0.346, 8.614, 21.424], [3.87, 6.916, 17.904], [2.012, 6.069, 18.025], [3.843, 4.624, 22.996], [5.596, 1.96, 21.904], [10.687, 5.417, 19.102], [10.55, 4.358, 14.448], [7.348, 9.877, 23.008], [0.384, 10.012, 17.703], [2.096, 1.959, 21.897], [7.161, 8.947, 19.362], [2.1, 8.585, 23.374], [9.096, 3.336, 23.369], [0.342, 3.365, 21.412], [3.865, 3.043, 19.345], [5.743, 6.103, 18.138], [1.747, 5.875, 14.468], [8.921, 6.288, 16.273], [7.345, 3.368, 21.418], [7.347, 0.845, 21.619], [9.098, 8.586, 23.382], [9.632, 4.086, 17.453], [3.887, 1.156, 14.804], [7.345, 4.625, 23.001], [7.222, 3.151, 19.158], [3.842, 8.698, 19.13], [5.307, 4.301, 18.761], [9.102, 0.528, 23.43], [0.404, 3.389, 19.214], [8.105, 10.413, 18.487], [1.028, 2.381, 17.566], [2.38, 7.622, 15.111], [9.102, 2.483, 19.698], [3.856, 8.618, 21.423], [5.666, 8.449, 15.571], [9.098, 7.213, 21.91], [5.11, 2.01, 16.237], [5.437, 9.824, 19.162], [4.64, 1.505, 12.029], [2.17, 9.905, 19.596], [8.461, 9.162, 16.066], [6.173, 5.962, 16.224], [0.398, 7.406, 17.623], [3.802, 9.28, 14.963], [1.711, 2.602, 15.084], [10.573, 3.225, 15.998], [8.087, 1.05, 13.952], [1.668, 5.105, 16.323], [10.797, 8.735, 15.517], [4.304, 9.715, 12.655], [7.955, 3.823, 14.519], [7.503, 6.857, 14.123], [7.321, 7.547, 17.868], [9.167, 6.108, 18.073], [3.846, 1.827, 17.669], [9.759, 9.441, 13.865], [5.862, 4.981, 14.241], [7.268, 7.678, 15.778], [6.88, 2.335, 17.341], [10.553, 6.846, 14.246]]}, "notes_on_the_results": {"known_limit": "Where our DFT code holds a lanthanide's 4f shell in the core, it uses pslibrary's PAW files with an added f projector. That projector was set by agreement with VASP, so a repeat in VASP isn't wholly independent. "}, "run_times": ["melt and quench of 2 cells with the learned potential PET-MAD, 64 runs (168 atoms): 1,987 to 5,715 s each on 4 vCPUs (AMD EPYC, Intel Xeon).", "r²SCAN relaxation in our DFT code, 127 runs (168 atoms): 121 to 622 s each on 16 vCPUs (AMD EPYC, Intel Xeon).", "HSE06 single point in our DFT code, 4 runs (168 atoms): 424 to 1,151 s each on 16 vCPUs (AMD EPYC, Intel Xeon)."]}